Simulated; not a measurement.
{"formula": "MnCuAl2", "space_group": "P4/mmm", "property": "electric field gradients and quadrupole couplings", "method": {"name": "r²SCAN", "program": "dft", "known_error": "In our tests on 74 crystals, none a known magnet or with a U, 83 quadrupole couplings lay typically 10% from the measured ones, but small ones can be far off, and in four salts with nearly degenerate d orbitals Fe's Mössbauer splittings were mostly 1.6 to 3 times too large."}, "notes": ["The gradients are for atoms at rest. Vzz is the tensor's principal value of largest size. A coupling is the size of eQVzz/h, for the isotope's tabulated quadrupole moment Q (Stone, IAEA, INDC(NDS)-0833, 2021).", "The gradients are those of the magnetic state, whose order, uneven filling of the orbitals or slight distortion can give a site a gradient or an asymmetry that the structure's symmetry forbids. Where it makes a site's atoms differ, the largest is given. An NQR line leaves out the hyperfine field of that order, which would split it.", "The remaining notes are on the crystal's structure and ground state.", "r²SCAN can give a metal moments that are too large, or that the real one lacks, and can choose the wrong order."], "caution": "Some of these results are doubtful; see the notes after them.", "values": {"sites": {"Mn": {"Vzz_1e21_V_per_m2": -0.35, "asymmetry": 0.0, "isotope": "55Mn", "quadrupole_coupling_size_MHz": 2.76, "highest_NQR_line_MHz": 0.829}, "Cu": {"Vzz_1e21_V_per_m2": 3.16, "asymmetry": 0.0, "Vzz_axis": "along c", "isotope": "63Cu", "quadrupole_coupling_size_MHz": 16.8, "highest_NQR_line_MHz": 8.4}, "Al": {"Vzz_1e21_V_per_m2": 1.3, "asymmetry": 0.41, "isotope": "27Al", "quadrupole_coupling_size_MHz": 4.61, "highest_NQR_line_MHz": 1.34}}}, "structure": {"cell": {"a": 3.915, "c": 3.468}, "sites": [["Mn", "1a", 0, 0, 0], ["Cu", "1c", 0.5, 0.5, 0], ["Al", "2e", 0, 0.5, 0.5]], "relaxed_in": "r²SCAN", "starting_structure": "a calculated one from the Alexandria database"}, "ground_state": {"method": "r²SCAN", "program": "dft", "energy_above_hull_meV_per_atom": 0, "magnetic_order": "ferromagnetic"}, "notes_on_the_results": {"notes": ["By Löwdin's projections, Cu's d orbitals hold 9.70 electrons, and dxy + dx²−y² − (dxz + dyz)/2 − dz² is −0.01, with z along the axis of Vzz. These counts move charge from anions to cations, so they compare only between sites with like neighbours, and to about 0.03 electron. A positive imbalance makes Vzz more positive, but uneven p orbitals, which aren't counted, often outweigh it.", "At Mn and Al, a coarser mesh of k-points may change the gradient by up to a quarter, or by 0.04 × 10²¹ V/m² where it is small.", "The remaining notes are on the crystal's structure and ground state.", "The crystal's relaxation began in space group Cmmm with 4 atoms in the primitive cell, and ended within 0.03 Å of the higher symmetry of space group P4/mmm."]}, "run_times": {"this_property": ["r²SCAN single point with electric field gradients, 2 runs (4 atoms, spin-polarised): 32 s (7,200 k-points) and 67 s (18,400 k-points) on 16 vCPUs.", "r²SCAN single point (4 atoms, 3,744 k-points, spin-polarised): 94 s on 4 vCPUs (Intel Xeon).", "Together these used 33 vCPU-minutes."]}}